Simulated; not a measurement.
{"formula": "BaF2", "space_group": "Fm-3m", "property": "relaxed structure and ground state", "method": {"name": "HSEsol", "program": "dft", "in_general": "The crystal is relaxed with density functional theory in a plane-wave PAW code, using HSEsol, a hybrid of PBEsol with a quarter of exact exchange at short range, with spin. DFT starts from a learned potential's guess (PET-MAD or PET-OMat) where that lies near the starting structure, and from the starting structure too where the guess goes far. A few collinear magnetic orders are tried wherever a moment survives, and the relaxation keeps the starting symmetry unless such an order lowers it. All this is at 0 K, for perfectly ordered crystals, without zero-point energy, spin–orbit coupling, a Hubbard U or long-range dispersion forces. Here r²SCAN relaxes each crystal first and searches its magnetic orders. HSEsol then relaxes it again on a coarser k-mesh, and its energy is corrected to the usual mesh by the change that r²SCAN shows between the two. In HSE06, where we tested it, that leaves an error of about 2 meV per atom in an insulator, and up to 20 in a metal. Where both functionals give a crystal no moments and a gap of over 0.15 eV, and r²SCAN shows that the coarser mesh displaces its structure, that is corrected in the same way.", "caveats": ["HSEsol keeps HSE06's screening length, which HSE06's authors chose partly by its agreement with 13 solids' measured band gaps, and this crystal may have been among them."]}, "values": {"volume_Å3_per_atom": 19.17, "density_g_per_cm3": 5.06, "formation_energy_eV_per_atom": -4.072, "band_gap_eV": 8.81, "least_direct_gap_eV": 8.96, "magnetic_order": "none"}, "structure": {"cell": {"a": 6.127}, "sites": [["Ba", "4a", 0, 0, 0], ["F", "8c", 0.25, 0.25, 0.25]], "relaxed_in": "HSEsol", "starting_structure": "a measured one from the Crystallography Open Database", "before_relaxation": {"space_group": "Fm-3m", "cell": {"a": 6.2}, "sites": [["Ba", "4a", 0, 0, 0], ["F", "8c", 0.25, 0.25, 0.25]]}}, "measured": ["Measured at an unlisted temperature: a = 6.200 Å (Wyckoff, Crystal Structures, volume 1, 1963; COD 9009004). The relaxed volume is 3.5% smaller."], "notes_on_the_results": {"notes": ["Relaxed BaF₂: space group Fm-3m, 3 atoms in the primitive cell, 19.17 Å³ per atom, 5.06 g/cm³", "Neighbours: Ba has 8 F at 2.65 Å [BaF₈ cube]. F has 4 Ba at 2.65 Å.", "Formation energy: −4.072 eV per atom, from bcc Ba (space group Im-3m) and F₂ molecules.", "Magnetism: no moments.", "r²SCAN had relaxed the crystal to 19.81 Å³ per atom.", "Band gap (HSEsol): 8.81 eV, indirect, from a point near k = (0.46, 0.46, 0) to Γ. The least direct gap is 8.96 eV, at Γ. On this structure r²SCAN's gap is 7.55 eV, and its least direct gap is 7.68 eV. Here k is in the reciprocal axes of the conventional cell."]}, "run_times": {"this_calculation": ["r²SCAN single point, 4 runs (3 atoms): from 1 s (9×9×9 k-mesh) to 3 s (6×6×6 k-mesh, spin-polarised) on 4 vCPUs, summing to 7 s.", "r²SCAN relaxation (3 atoms, 6×6×6 k-mesh, 4 steps): 3 s on 4 vCPUs (Intel Xeon).", "HSEsol relaxation (3 atoms, 4×4×4 k-mesh, 5 steps): 34 s on 16 vCPUs (Intel Xeon).", "r²SCAN single point with band energies, 2 runs (3 atoms, 6×6×6 k-mesh): 2 s (bands at 46 k-points) and 3 s (bands at 11 k-points) on 4 vCPUs.", "HSEsol single point with band energies (3 atoms, 5×5×5 k-mesh, bands at 2 k-points): 6 s on 16 vCPUs (Intel Xeon).", "Together these used 12 vCPU-minutes."]}}